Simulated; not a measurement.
{"formula": "Ca2NiAs2", "space_group": "C2/m", "property": "band gap", "method": {"name": "HSE06, without phonons or spin–orbit coupling", "program": "dft", "known_error": "In our tests HSE06 closed several narrow gaps, of up to 0.3 eV, and an optical one of 0.75 eV. A zero can also be false where the real crystal has a lower symmetry."}, "values": {"band_gap_eV": 0.0}, "structure": {"cell": {"a": 10.926, "b": 3.968, "c": 10.607, "beta": 110.46}, "sites": [["Ca", "4i", 0.0857, 0, 0.4], ["Ca", "4i", 0.308, 0, 0.8599], ["Ni", "4i", 0.4241, 0, 0.183], ["As", "4i", 0.046, 0, 0.9058], ["As", "4i", 0.3433, 0, 0.355]], "relaxed_in": "r²SCAN", "starting_structure": "a calculated one from the Alexandria database"}, "ground_state": {"method": "r²SCAN", "program": "dft", "energy_above_hull_meV_per_atom": 50, "band_gap_eV": 0.0, "magnetic_order": "none"}, "run_times": {"this_property": ["HSE06 single point with band energies (10 atoms, 100 k-points, bands at 8 k-points): 41 s on 16 vCPUs (AMD EPYC)."]}}